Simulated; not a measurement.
{"formula": "BaSi7P10", "space_group": "P1", "property": "second-order optical susceptibility", "method": {"name": "r²SCAN perturbation theory to third order, for the electrons at low frequency with the ions held", "program": "The DFT code, with our own scripts for the figures over directions", "known_error": "In our tests on CdTe, ZnGeP₂, GaAs and ZnO, whose gaps in r²SCAN are under 1.5 eV, the largest entries were 1.2, 1.2, 1.35 and 3.2 times those measured with infrared light (ZnO's by Zu et al., arXiv:2304.14532), and a smaller entry was far rougher."}, "notes": ["The response has local fields but no excitons, and keeps r²SCAN's own gap, which is about 1.2 eV on its k-mesh, though a mesh can miss the band edges.", "d is half of χ⁽²⁾, in Voigt's notation with x along a and y in the plane of a and b. Symmetry, and Kleinman's at low frequency, gives the entries that aren't listed, and all change sign in the inverted crystal.", "A powder's d is Kurtz and Perry's root mean square over orientations, which ignores phase matching. The largest d is a size, without its sign."], "values": {"powder_d_pm_per_V": 83.6, "largest_d_with_pump_and_harmonic_polarised_alike_pm_per_V": 161, "light_polarised_for_that_d": "at θ = 52° from z and φ = −61° from x", "d_pm_per_V": {"d11": -78.8, "d23": -78.6, "d31": 56.0, "d32": 44.3, "d12": 43.1, "d33": -39.0, "d14": -23.4, "d22": -20.6, "d13": 12.3, "d16": -0.8}, "refractive_indices_for_light_polarised": {"at θ = 36° from z and φ = 86° from x": 3.133, "at θ = 89° from z and φ = 177° from x": 3.15, "at θ = 54° from z and φ = −93° from x": 3.209}, "miller_ratio_pm_per_V": 0.114}, "structure": {"cell": {"a": 6.218, "b": 8.157, "c": 8.203, "alpha": 106.8, "beta": 98.75, "gamma": 105.32}, "sites": [["Ba", "1a", -0.002, 0.0011, 0.0004], ["Si", "1a", 0.0407, 0.825, 0.4482], ["Si", "1a", 0.2354, 0.586, 0.0878], ["Si", "1a", 0.4145, 0.2986, 0.7394], ["Si", "1a", 0.4861, 0.6427, 0.5236], ["Si", "1a", 0.5692, 0.0114, 0.3634], ["Si", "1a", 0.6651, 0.3833, 0.1722], ["Si", "1a", 0.9463, 0.4645, 0.6196], ["P", "1a", 0.1008, 0.3566, 0.8182], ["P", "1a", 0.2087, 0.7265, 0.6459], ["P", "1a", 0.2784, 0.092, 0.4575], ["P", "1a", 0.3527, 0.4327, 0.2535], ["P", "1a", 0.4493, 0.8453, 0.0837], ["P", "1a", 0.5436, 0.1678, 0.9136], ["P", "1a", 0.6659, 0.554, 0.7262], ["P", "1a", 0.7554, 0.9069, 0.5576], ["P", "1a", 0.8352, 0.255, 0.3486], ["P", "1a", 0.9178, 0.6393, 0.1659]], "relaxed_in": "r²SCAN", "starting_structure": "a calculated one from the Open Quantum Materials Database"}, "ground_state": {"method": "r²SCAN", "program": "dft", "energy_above_hull_meV_per_atom": 0, "magnetic_order": "none"}, "notes_on_the_results": {"notes": ["Miller's ratio is the powder's d over the cube of the mean linear susceptibility. The run bounds its own numerical error at 0.15 pm/V in an entry of d.", "The remaining notes are on the crystal's structure and ground state.", "At its size, the gap in r²SCAN is typically 20 to 40% too narrow, by our tests, and can be under half the real one."]}, "run_times": {"this_property": ["r²SCAN DFPT Raman tensors and χ⁽²⁾ with their ground state (18 atoms, 36 k-points, 175-point k-mesh for the density and further k-points of its own for the field's response): 19 min on 16 vCPUs (AMD EPYC)."]}}